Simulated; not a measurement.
{"material": "RhGe on ZnTe(001)", "family": "semiconductors under one contact", "design": {"semiconductor": "ZnTe", "face": "(001)", "contact": "RhGe"}, "name": "RhGe on ZnTe(001)", "semiconductor": "ZnTe", "semiconductor_face": "(001)", "contact": "RhGe", "contact_structure": "MnP type", "contact_space_group": "Pnma", "spin": "none, so any magnetic order is left out", "terminating_element": null, "segregated_element": null, "method": "Periodic cells of alternating semiconductor and contact, each with two interfaces and its own orientation of the contact, which takes the strain. The learned potential PET-MAD chose each cell's endings and arrangement. Our DFT code then relaxed all but the semiconductor's middle in r²SCAN (PAW, 480 eV). A barrier joins r²SCAN's Fermi level to the bulk's HSE06 band edges through the electrostatic potential in that middle, with spin–orbit coupling in the valence edge. It and the interface energy are means of the cell's two interfaces. The interface energy is against the bulk semiconductor and the strained contact, whose strain energy is the learned potential's, at the chemical potentials given, which are in the middle of any range that is left free, and against the pure element for any added atoms. That with no reservoir has each cell at the potentials that favour it least, of those that the two crystals allow. A relaxation has settled once its forces are under 0.12 eV/Å and the next step promises under 0.03 eV, or once they are under 0.35 eV/Å and two steps have gained under 0.03 eV.", "check_against_measurements": {"summary": "The calculated electron barriers were compared with 84 published values, for cleanly laid metals and a few silicides on 16 semiconductors, and their difference between two semiconductors under one contact was 0.42 eV off (root mean square), or 0.38 eV without two partly finished cases. Diamond, SiC, GaN and ZnO were then set aside, as their barriers had been 0.6 to 1.2 eV off in separate checks of changing the contact, and on the other eleven it was 0.30 eV off, against 0.58 eV for predicting none, with barriers that were 0.16 eV too low on average, and nearly 0.4 eV on ZnS, ZnTe and CdTe. The difference between two contacts on one III–V crystal was worse than predicting none, and so was that between two nitrides or other such compounds on Si or Ge. On Ge, counting a later comparison, six of the seven contacts that were calculated under 0.35 eV measure 0.49 to 0.60. The ordered alloys, InAs, GaSb, AlSb, AlP, BP, BAs, BeTe, CdSe, the polar faces of CdS, compound contacts on any of these but Si and Ge, hole barriers, interface energies and the effect of changing the face are unchecked.", "properties": {"electron barrier": {"bar": "missed, with an error in a change of 0.42 eV, against a bar of 0.40 and 1.50 for predicting no change, once two partly finished cases are counted", "least_change_taken_as_resolved": "0.45 eV"}}, "failed": {"a barrier's change between two contacts on one III–V crystal": "an error in a change of 0.22 eV, against a bar of 0.40 and 0.17 for predicting no change", "a barrier's change between two nitrides or other such compounds on Si or Ge": "an error in a change of 0.36 eV, against a bar of 0.40 and 0.26 for predicting no change"}}, "notes": ["every interface is clean and at 0 K; the search lets the outer 3 to 4 Å of each crystal mix, which for a reactive metal can take up most or all of the contact, as that may be only 11 Å thick", "the search is short and can miss the lowest arrangement, and the barriers have no image lowering or band bending", "the k-mesh is shifted to leave out the zone's centre, so states at a band's very edge aren't sampled; a negative barrier means that the Fermi level lies in the band, and its size is rough", "VASP supplied the band edges' small steps from the k-mesh to the true extrema, and the spin–orbit shift"], "caution": "Some of these results are doubtful; see the notes after them.", "electron_barrier_eV": 1.46, "hole_barrier_eV": 0.5, "hse06_band_gap_eV": 1.96, "interface_energy_J_per_m2": 1.21, "interface_energy_with_no_reservoir_J_per_m2": 1.69, "values_are": "means over the cells", "cells_without_a_result": 0, "barrier_standard_error_eV": 0.17, "barrier_standard_error_is": "from the difference between a cell's two interfaces", "chemical_potentials_against_the_elements_eV": {"Zn": -0.57, "Te": -0.57, "Rh": -0.56, "Ge": -0.56}, "cells": [{"contact_face": "(101)", "contact_strains_percent": [1.0, -2.4], "area_angstrom2": 112.2, "formula": "Ge48Rh50Te54Zn48", "electron_barrier_eV": 1.56, "hole_barrier_eV": 0.4, "interface_energy_J_per_m2": 1.12, "rough_electron_barriers_at_the_semiconductors_upper_and_lower_faces_from_the_field_in_its_middle_eV": [1.91, 1.22], "k_mesh": [4, 2, 1], "largest_force_eV_per_angstrom": 0.068, "relaxation_settled": true, "thickest_mixed_layer_angstrom": 0.0, "contact_atoms": 98, "contact_atoms_over_3.6_angstrom_from_the_semiconductors": 71, "structure_from_the_learned_potential": {"lattice_angstrom": [[8.647, 0.0, 0.0], [0.0, 12.971, 0.0], [4.051, 1.971, 40.108]], "species": ["Rh", "Rh", "Rh", "Rh", "Rh", "Rh", "Ge", "Ge", "Rh", "Ge", "Rh", "Ge", "Ge", "Ge", "Ge", "Ge", "Ge", "Ge", "Ge", "Ge", "Ge", "Ge", "Ge", "Ge", "Rh", "Rh", "Rh", "Rh", "Rh", "Rh", "Rh", "Rh", "Te", "Te", "Te", "Te", "Te", "Te", "Zn", "Zn", "Zn", "Zn", "Zn", "Zn", "Te", "Te", "Te", "Te", "Te", "Te", "Zn", "Zn", "Zn", "Zn", "Zn", "Zn", "Te", "Te", "Te", "Te", "Te", "Te", "Zn", "Zn", "Zn", "Zn", "Zn", "Zn", "Te", "Te", "Te", "Te", "Te", "Te", "Zn", "Zn", "Zn", "Zn", "Zn", "Zn", "Te", "Te", "Te", "Te", "Te", "Te", "Zn", "Zn", "Zn", "Zn", "Zn", "Zn", "Te", "Te", "Te", "Te", "Te", "Te", "Zn", "Zn", "Zn", "Zn", "Zn", "Zn", "Te", "Te", "Te", "Te", "Te", "Te", "Zn", "Zn", "Zn", "Zn", "Zn", "Zn", "Te", "Te", "Te", "Te", "Te", "Te", "Zn", "Zn", "Zn", "Zn", "Zn", "Zn", "Te", "Te", "Te", "Te", "Te", "Te", "Rh", "Rh", "Rh", "Rh", "Rh", "Rh", "Rh", "Rh", "Rh", "Ge", "Ge", "Ge", "Rh", "Ge", "Ge", "Ge", "Ge", "Ge", "Ge", "Ge", "Ge", "Ge", "Ge", "Rh", "Ge", "Rh", "Ge", "Rh", "Ge", "Rh", "Rh", "Rh", "Rh", "Rh", "Rh", "Rh", "Rh", "Rh", "Rh", "Rh", "Rh", "Rh", "Ge", "Ge", "Ge", "Ge", "Ge", "Ge", "Ge", "Ge", "Ge", "Ge", "Ge", "Ge", "Ge", "Ge", "Ge", "Ge", "Rh", "Rh", "Rh", "Rh", "Rh", "Rh", "Rh", "Rh"], "cartesian_positions_angstrom": [[1.396, 8.554, -17.876], [5.726, 6.819, -17.932], [1.431, 5.049, -17.787], [5.754, 10.087, -17.868], [1.452, 11.703, -17.745], [5.738, 0.349, -17.689], [7.608, 8.45, -17.735], [7.597, 5.145, -17.631], [5.716, 3.489, -17.697], [7.633, 11.677, -17.567], [1.508, 1.916, -17.612], [7.671, 1.943, -17.474], [3.894, 8.475, -17.212], [3.91, 5.167, -17.098], [3.896, 11.678, -17.045], [3.949, 1.937, -16.746], [1.9, 6.834, -16.052], [1.893, 9.954, -15.815], [1.809, 0.259, -15.703], [1.872, 3.654, -15.683], [6.68, 6.852, -15.6], [6.851, 0.258, -15.366], [6.754, 9.895, -15.468], [6.772, 3.705, -15.318], [0.001, 11.412, -15.294], [-0.02, 5.347, -15.338], [4.314, 6.887, -15.448], [-0.004, 8.286, -15.364], [4.354, 9.979, -15.363], [8.629, 2.101, -15.188], [4.374, 0.073, -15.052], [4.349, 3.884, -15.058], [4.341, 2.0, -13.166], [0.014, 6.732, -13.045], [4.296, 11.156, -13.054], [4.277, 5.903, -13.087], [0.013, 11.589, -12.753], [0.024, 1.629, -12.678], [6.444, 6.437, -11.639], [2.17, 6.417, -11.585], [6.392, 10.954, -11.461], [2.325, 2.071, -11.424], [6.357, 2.08, -11.424], [2.238, 10.945, -11.428], [6.46, 8.66, -10.095], [2.188, 8.654, -10.076], [6.499, 4.315, -9.998], [2.155, 4.293, -9.98], [6.421, 0.015, -9.767], [2.241, 0.016, -9.756], [8.641, 8.638, -8.518], [4.332, 8.65, -8.485], [4.334, 4.351, -8.445], [-0.004, 4.313, -8.425], [0.003, 0.002, -8.339], [4.336, 12.973, -8.204], [4.325, 2.229, -6.848], [4.325, 6.508, -6.919], [4.325, 10.747, -6.854], [-0.001, 2.179, -6.864], [-0.0, 6.499, -6.929], [8.647, 10.763, -6.903], [6.486, 10.809, -5.35], [6.486, 2.162, -5.35], [6.486, 6.486, -5.35], [2.162, 10.809, -5.35], [2.162, 2.162, -5.35], [2.162, 6.486, -5.35], [6.486, 12.971, -3.822], [6.486, 4.324, -3.822], [6.486, 8.647, -3.822], [2.162, 12.971, -3.822], [2.162, 4.324, -3.822], [2.162, 8.647, -3.822], [0.0, 8.647, -2.293], [0.0, 0.0, -2.293], [0.0, 4.324, -2.293], [4.324, 8.647, -2.293], [4.324, 0.0, -2.293], [4.324, 4.324, -2.293], [0.0, 10.809, -0.764], [0.0, 2.162, -0.764], [0.0, 6.486, -0.764], [4.324, 10.809, -0.764], [4.324, 2.162, -0.764], [4.324, 6.486, -0.764], [2.162, 6.486, 0.764], [2.162, 10.809, 0.764], [2.162, 2.162, 0.764], [6.486, 6.486, 0.764], [6.486, 10.809, 0.764], [6.486, 2.162, 0.764], [2.162, 8.647, 2.293], [2.162, 12.971, 2.293], [2.162, 4.324, 2.293], [6.486, 8.647, 2.293], [6.486, 12.971, 2.293], [6.486, 4.324, 2.293], [4.324, 4.324, 3.822], [4.324, 8.647, 3.822], [4.324, 0.0, 3.822], [8.647, 4.324, 3.822], [8.647, 8.647, 3.822], [8.647, 0.0, 3.822], [4.324, 6.486, 5.35], [4.324, 10.809, 5.35], [4.324, 2.162, 5.35], [8.647, 6.486, 5.35], [8.647, 10.809, 5.35], [8.647, 2.162, 5.35], [6.481, 2.159, 6.901], [6.492, 6.412, 6.904], [6.49, 10.878, 6.923], [2.177, 2.172, 6.87], [2.165, 6.463, 6.885], [2.173, 10.77, 6.882], [6.184, 4.293, 8.392], [6.178, 0.028, 8.421], [2.114, -0.008, 8.38], [2.214, 4.316, 8.41], [6.561, 8.64, 8.42], [2.167, 8.628, 8.452], [8.463, 4.298, 9.489], [8.434, 0.022, 9.603], [4.374, 8.51, 9.905], [0.021, 8.536, 10.059], [3.043, 0.2, 10.873], [2.782, 4.737, 11.097], [0.132, 2.196, 11.096], [4.252, 10.853, 11.349], [0.373, 6.19, 11.267], [8.496, 10.945, 11.339], [4.823, 6.369, 11.435], [5.009, 2.254, 11.792], [2.496, 2.291, 12.199], [6.354, 11.714, 12.594], [4.376, 0.513, 13.677], [4.366, 4.042, 13.636], [4.314, 10.371, 13.912], [8.628, 2.363, 13.714], [4.332, 7.178, 13.879], [0.151, 11.783, 13.844], [0.017, 5.741, 13.842], [1.86, 0.576, 13.855], [1.869, 4.035, 13.853], [1.966, 7.246, 13.986], [0.043, 8.743, 13.991], [1.971, 10.246, 14.079], [6.921, 0.592, 14.207], [6.833, 4.005, 14.216], [6.754, 7.18, 14.37], [6.805, 10.374, 14.571], [4.74, 2.312, 15.389], [4.768, 5.518, 15.59], [4.737, 8.741, 15.689], [4.735, 12.041, 15.624], [0.99, 2.327, 16.009], [7.159, 2.337, 16.165], [1.008, 5.516, 16.113], [2.916, 0.777, 16.232], [1.098, 12.039, 16.156], [2.911, 3.924, 16.235], [1.042, 8.732, 16.285], [7.252, 12.15, 16.298], [7.198, 5.482, 16.299], [2.909, 7.088, 16.394], [2.94, 10.35, 16.435], [7.218, 8.653, 16.405], [0.592, 3.861, 18.026], [0.586, 6.983, 18.098], [0.564, 10.488, 18.049], [0.596, 0.803, 18.001], [4.899, 5.444, 18.071], [4.92, 8.695, 18.126], [4.906, 12.146, 18.042], [4.905, 2.342, 17.996], [6.822, 3.876, 18.215], [6.775, 7.071, 18.256], [6.728, 10.426, 18.142], [6.806, 0.764, 18.178], [3.044, 3.883, 18.707], [3.065, 7.068, 18.814], [3.122, 10.414, 18.852], [3.057, 0.772, 18.69], [0.997, 5.436, 19.96], [0.94, 8.762, 19.768], [0.996, 12.102, 19.823], [1.008, 2.314, 19.951], [5.911, 5.436, 20.461], [5.966, 8.75, 20.482], [5.92, 12.11, 20.383], [5.892, 2.32, 20.466], [7.804, 3.864, 20.676], [7.798, 7.042, 20.584], [7.771, 10.478, 20.488], [7.81, 0.744, 20.586], [3.465, 5.407, 20.64], [3.492, 8.69, 20.576], [3.466, 12.189, 20.537], [3.466, 2.346, 20.641]]}, "structure_relaxed_in_r2scan": {"lattice_angstrom": [[8.647, 0.0, 0.0], [0.0, 12.971, 0.0], [4.118, 1.959, 40.114]], "species": ["Rh", "Rh", "Rh", "Rh", "Rh", "Rh", "Ge", "Ge", "Rh", "Ge", "Rh", "Ge", "Ge", "Ge", "Ge", "Ge", "Ge", "Ge", "Ge", "Ge", "Ge", "Ge", "Ge", "Ge", "Rh", "Rh", "Rh", "Rh", "Rh", "Rh", "Rh", "Rh", "Te", "Te", "Te", "Te", "Te", "Te", "Zn", "Zn", "Zn", "Zn", "Zn", "Zn", "Te", "Te", "Te", "Te", "Te", "Te", "Zn", "Zn", "Zn", "Zn", "Zn", "Zn", "Te", "Te", "Te", "Te", "Te", "Te", "Zn", "Zn", "Zn", "Zn", "Zn", "Zn", "Te", "Te", "Te", "Te", "Te", "Te", "Zn", "Zn", "Zn", "Zn", "Zn", "Zn", "Te", "Te", "Te", "Te", "Te", "Te", "Zn", "Zn", "Zn", "Zn", "Zn", "Zn", "Te", "Te", "Te", "Te", "Te", "Te", "Zn", "Zn", "Zn", "Zn", "Zn", "Zn", "Te", "Te", "Te", "Te", "Te", "Te", "Zn", "Zn", "Zn", "Zn", "Zn", "Zn", "Te", "Te", "Te", "Te", "Te", "Te", "Zn", "Zn", "Zn", "Zn", "Zn", "Zn", "Te", "Te", "Te", "Te", "Te", "Te", "Rh", "Rh", "Rh", "Rh", "Rh", "Rh", "Rh", "Rh", "Rh", "Ge", "Ge", "Ge", "Rh", "Ge", "Ge", "Ge", "Ge", "Ge", "Ge", "Ge", "Ge", "Ge", "Ge", "Rh", "Ge", "Rh", "Ge", "Rh", "Ge", "Rh", "Rh", "Rh", "Rh", "Rh", "Rh", "Rh", "Rh", "Rh", "Rh", "Rh", "Rh", "Rh", "Ge", "Ge", "Ge", "Ge", "Ge", "Ge", "Ge", "Ge", "Ge", "Ge", "Ge", "Ge", "Ge", "Ge", "Ge", "Ge", "Rh", "Rh", "Rh", "Rh", "Rh", "Rh", "Rh", "Rh"], "cartesian_positions_angstrom": [[1.349, 8.598, -17.908], [5.673, 6.775, -17.932], [1.394, 5.016, -17.804], [5.698, 10.127, -17.862], [1.417, 11.658, -17.758], [5.7, 0.323, -17.657], [7.539, 8.45, -17.76], [7.551, 5.141, -17.636], [5.651, 3.482, -17.656], [7.595, 11.66, -17.543], [1.476, 1.927, -17.614], [7.613, 1.936, -17.453], [3.872, 8.473, -17.236], [3.858, 5.172, -17.103], [3.833, 11.668, -17.053], [3.899, 1.896, -16.753], [1.85, 6.854, -16.137], [1.883, 9.902, -15.78], [1.69, 0.249, -15.708], [1.833, 3.636, -15.708], [6.645, 6.868, -15.618], [6.838, 0.241, -15.362], [6.711, 9.844, -15.487], [6.728, 3.705, -15.342], [-0.002, 11.346, -15.295], [-0.042, 5.361, -15.338], [4.266, 6.901, -15.448], [-0.012, 8.264, -15.385], [4.317, 9.98, -15.367], [8.604, 2.121, -15.201], [4.373, -0.031, -15.006], [4.324, 4.014, -14.966], [4.37, 1.992, -13.239], [0.053, 6.756, -13.078], [4.322, 11.088, -13.036], [4.3, 5.98, -13.07], [0.025, 11.556, -12.739], [0.05, 1.646, -12.67], [6.5, 6.456, -11.624], [2.18, 6.44, -11.547], [6.423, 10.932, -11.433], [2.365, 2.083, -11.451], [6.375, 2.083, -11.451], [2.246, 10.922, -11.409], [6.475, 8.652, -10.068], [2.196, 8.651, -10.039], [6.514, 4.314, -10.018], [2.176, 4.293, -9.991], [6.427, 0.024, -9.792], [2.258, 0.025, -9.786], [8.647, 8.639, -8.5], [4.346, 8.647, -8.47], [4.353, 4.355, -8.462], [0.007, 4.301, -8.437], [0.014, 0.009, -8.368], [4.344, 12.976, -8.216], [4.328, 2.232, -6.852], [4.329, 6.499, -6.915], [4.328, 10.754, -6.852], [0.002, 2.175, -6.869], [0.002, 6.487, -6.931], [8.649, 10.778, -6.906], [6.486, 10.809, -5.35], [6.486, 2.162, -5.35], [6.486, 6.486, -5.35], [2.162, 10.809, -5.35], [2.162, 2.162, -5.35], [2.162, 6.486, -5.35], [6.486, 12.971, -3.822], [6.486, 4.324, -3.822], [6.486, 8.647, -3.822], [2.162, 12.971, -3.822], [2.162, 4.324, -3.822], [2.162, 8.647, -3.822], [0.0, 8.647, -2.293], [0.0, 0.0, -2.293], [0.0, 4.324, -2.293], [4.324, 8.647, -2.293], [4.324, 0.0, -2.293], [4.324, 4.324, -2.293], [0.0, 10.809, -0.764], [0.0, 2.162, -0.764], [0.0, 6.486, -0.764], [4.324, 10.809, -0.764], [4.324, 2.162, -0.764], [4.324, 6.486, -0.764], [2.162, 6.486, 0.764], [2.162, 10.809, 0.764], [2.162, 2.162, 0.764], [6.486, 6.486, 0.764], [6.486, 10.809, 0.764], [6.486, 2.162, 0.764], [2.162, 8.647, 2.293], [2.162, 12.971, 2.293], [2.162, 4.324, 2.293], [6.486, 8.647, 2.293], [6.486, 12.971, 2.293], [6.486, 4.324, 2.293], [4.324, 4.324, 3.822], [4.324, 8.647, 3.822], [4.324, 0.0, 3.822], [8.647, 4.324, 3.822], [8.647, 8.647, 3.822], [8.647, 0.0, 3.822], [4.324, 6.486, 5.35], [4.324, 10.809, 5.35], [4.324, 2.162, 5.35], [8.647, 6.486, 5.35], [8.647, 10.809, 5.35], [8.647, 2.162, 5.35], [6.482, 2.179, 6.915], [6.492, 6.422, 6.905], [6.49, 10.909, 6.918], [2.169, 2.16, 6.846], [2.163, 6.506, 6.87], [2.17, 10.78, 6.868], [6.177, 4.323, 8.408], [6.168, 0.041, 8.433], [2.104, -0.0, 8.366], [2.182, 4.327, 8.342], [6.545, 8.668, 8.414], [2.142, 8.656, 8.445], [8.47, 4.24, 9.493], [8.438, 0.006, 9.609], [4.355, 8.622, 9.877], [0.008, 8.553, 10.053], [3.074, 0.259, 10.816], [2.695, 4.545, 10.98], [0.106, 2.174, 11.137], [4.247, 10.889, 11.371], [0.142, 6.214, 11.297], [8.479, 10.951, 11.371], [4.517, 6.452, 11.378], [4.979, 2.296, 11.663], [2.485, 2.298, 12.248], [6.362, 11.753, 12.666], [4.44, 0.682, 13.717], [4.42, 3.863, 13.731], [4.339, 10.397, 13.923], [8.664, 2.313, 13.75], [4.379, 7.05, 13.861], [0.164, 11.844, 13.854], [0.034, 5.717, 13.838], [1.939, 0.569, 13.934], [1.924, 4.015, 13.914], [1.997, 7.266, 13.998], [0.045, 8.737, 14.012], [1.982, 10.266, 14.1], [6.936, 0.62, 14.256], [6.88, 3.93, 14.295], [6.792, 7.145, 14.46], [6.849, 10.386, 14.638], [4.8, 2.294, 15.549], [4.811, 5.454, 15.615], [4.733, 8.718, 15.663], [4.77, 12.06, 15.611], [1.042, 2.305, 16.033], [7.212, 2.306, 16.239], [1.04, 5.497, 16.117], [2.958, 0.744, 16.279], [1.118, 12.037, 16.179], [2.938, 3.908, 16.281], [1.085, 8.712, 16.299], [7.285, 12.175, 16.339], [7.237, 5.445, 16.335], [2.954, 7.033, 16.382], [2.969, 10.372, 16.43], [7.232, 8.634, 16.427], [0.636, 3.853, 18.053], [0.612, 6.95, 18.093], [0.576, 10.456, 18.046], [0.63, 0.815, 18.02], [4.92, 5.394, 18.102], [4.931, 8.684, 18.117], [4.911, 12.165, 18.052], [4.923, 2.322, 18.075], [6.856, 3.854, 18.254], [6.776, 7.057, 18.283], [6.718, 10.423, 18.159], [6.834, 0.742, 18.23], [3.058, 3.869, 18.743], [3.088, 7.048, 18.824], [3.144, 10.404, 18.86], [3.056, 0.75, 18.733], [1.028, 5.432, 19.981], [0.961, 8.738, 19.764], [1.032, 12.083, 19.812], [1.031, 2.299, 19.979], [5.932, 5.413, 20.452], [6.014, 8.748, 20.464], [5.943, 12.099, 20.348], [5.91, 2.298, 20.516], [7.839, 3.84, 20.687], [7.826, 6.994, 20.582], [7.804, 10.489, 20.479], [7.842, 0.746, 20.586], [3.468, 5.378, 20.668], [3.523, 8.669, 20.585], [3.481, 12.175, 20.558], [3.466, 2.332, 20.676]]}}, {"contact_face": "(001)", "contact_strains_percent": [3.8, -4.2], "area_angstrom2": 112.2, "formula": "Ge48Rh60Te53Zn49", "electron_barrier_eV": 1.35, "hole_barrier_eV": 0.61, "interface_energy_J_per_m2": 1.3, "k_mesh": [4, 2, 1], "largest_force_eV_per_angstrom": 0.095, "relaxation_settled": true, "thickest_mixed_layer_angstrom": 0.0, "contact_atoms": 108, "contact_atoms_over_3.6_angstrom_from_the_semiconductors": 74, "structure_from_the_learned_potential": {"lattice_angstrom": [[4.324, 8.647, 0.0], [-8.647, 8.647, 0.0], [4.367, -3.492, 40.303]], "species": ["Rh", "Rh", "Rh", "Rh", "Rh", "Rh", "Ge", "Ge", "Ge", "Ge", "Ge", "Ge", "Ge", "Ge", "Ge", "Ge", "Ge", "Ge", "Rh", "Rh", "Rh", "Rh", "Rh", "Rh", "Rh", "Rh", "Rh", "Rh", "Rh", "Rh", "Te", "Te", "Te", "Te", "Te", "Zn", "Te", "Zn", "Zn", "Zn", "Zn", "Zn", "Te", "Te", "Te", "Te", "Te", "Te", "Zn", "Zn", "Zn", "Zn", "Zn", "Zn", "Te", "Te", "Te", "Te", "Te", "Te", "Zn", "Zn", "Zn", "Zn", "Zn", "Zn", "Te", "Te", "Te", "Te", "Te", "Te", "Zn", "Zn", "Zn", "Zn", "Zn", "Zn", "Te", "Te", "Te", "Te", "Te", "Te", "Zn", "Zn", "Zn", "Zn", "Zn", "Zn", "Te", "Te", "Te", "Te", "Te", "Te", "Zn", "Zn", "Zn", "Zn", "Zn", "Zn", "Te", "Te", "Te", "Te", "Te", "Te", "Zn", "Zn", "Zn", "Zn", "Zn", "Zn", "Te", "Te", "Te", "Te", "Te", "Te", "Zn", "Zn", "Zn", "Zn", "Zn", "Zn", "Te", "Te", "Te", "Te", "Zn", "Te", "Rh", "Rh", "Rh", "Rh", "Rh", "Rh", "Rh", "Rh", "Rh", "Rh", "Rh", "Rh", "Ge", "Ge", "Ge", "Ge", "Ge", "Ge", "Ge", "Ge", "Ge", "Ge", "Ge", "Ge", "Rh", "Rh", "Rh", "Rh", "Rh", "Rh", "Rh", "Rh", "Rh", "Rh", "Rh", "Rh", "Ge", "Ge", "Ge", "Ge", "Ge", "Ge", "Ge", "Ge", "Ge", "Ge", "Ge", "Ge", "Rh", "Rh", "Rh", "Rh", "Rh", "Rh", "Rh", "Rh", "Rh", "Rh", "Rh", "Rh", "Ge", "Ge", "Ge", "Ge", "Ge", "Ge", "Ge", "Ge", "Ge", "Ge", "Ge", "Ge", "Rh", "Rh", "Rh", "Rh", "Rh", "Rh"], "cartesian_positions_angstrom": [[-5.087, 8.941, -17.5], [-1.492, 3.169, -17.455], [-2.247, 14.686, -17.446], [1.443, 8.962, -17.394], [-0.046, 6.035, -17.354], [-3.6, 11.831, -17.328], [-7.333, 8.398, -16.589], [-5.876, 11.257, -16.505], [-0.821, 8.36, -16.514], [0.625, 11.249, -16.485], [-2.285, 5.433, -16.486], [-4.48, 14.112, -16.42], [-3.552, 7.99, -15.906], [0.056, 2.26, -15.851], [-5.016, 5.258, -15.774], [2.985, 8.023, -15.697], [-2.131, 10.915, -15.517], [1.335, 5.262, -15.53], [-5.781, 7.51, -14.932], [-4.399, 10.184, -14.879], [0.758, 7.676, -14.755], [-2.893, 13.371, -14.705], [2.152, 10.357, -14.711], [-0.923, 4.345, -14.724], [-6.911, 11.858, -14.32], [-0.256, 12.026, -14.305], [-8.258, 9.036, -14.296], [-3.262, 6.123, -14.261], [-1.906, 8.637, -14.239], [-5.471, 14.599, -14.034], [-0.861, 6.416, -13.136], [-4.637, 12.139, -13.117], [-3.165, 15.467, -13.084], [0.082, 9.812, -13.022], [-4.21, 8.346, -12.942], [2.586, 8.304, -12.937], [-0.277, 2.458, -12.762], [-2.754, 3.996, -12.759], [-1.665, 12.741, -12.45], [2.347, 6.165, -11.569], [-1.96, 6.544, -10.581], [-2.318, 15.255, -10.488], [2.268, 8.578, -10.135], [-6.578, 12.77, -10.014], [-2.255, 4.107, -9.997], [-6.423, 9.0, -9.902], [-2.138, 8.928, -9.898], [-2.199, 12.814, -9.862], [0.092, 8.62, -8.514], [-8.622, 8.653, -8.474], [0.032, 4.307, -8.41], [-4.296, 8.687, -8.357], [-4.564, 12.987, -8.386], [0.002, 12.946, -8.339], [-0.025, 2.147, -6.882], [-0.005, 6.491, -6.912], [0.024, 10.757, -6.885], [-4.322, 6.49, -6.879], [-4.32, 10.848, -6.841], [-4.322, 15.152, -6.899], [-6.486, 6.486, -5.35], [-6.486, 10.809, -5.35], [2.162, 6.486, -5.35], [-2.162, 2.162, -5.35], [-2.162, 6.486, -5.35], [-2.162, 10.809, -5.35], [-6.486, 8.647, -3.822], [-6.486, 12.971, -3.822], [2.162, 8.647, -3.822], [-2.162, 4.324, -3.822], [-2.162, 8.647, -3.822], [-2.162, 12.971, -3.822], [-4.324, 4.324, -2.293], [-4.324, 8.647, -2.293], [-4.324, 12.971, -2.293], [4.324, 8.647, -2.293], [0.0, 4.324, -2.293], [0.0, 8.647, -2.293], [-4.324, 6.486, -0.764], [-4.324, 10.809, -0.764], [-4.324, 15.133, -0.764], [0.0, 2.162, -0.764], [0.0, 6.486, -0.764], [0.0, 10.809, -0.764], [-2.162, 2.162, 0.764], [-2.162, 6.486, 0.764], [-2.162, 10.809, 0.764], [-6.486, 6.486, 0.764], [-6.486, 10.809, 0.764], [2.162, 6.486, 0.764], [-2.162, 4.324, 2.293], [-2.162, 8.647, 2.293], [-2.162, 12.971, 2.293], [-6.486, 8.647, 2.293], [-6.486, 12.971, 2.293], [2.162, 8.647, 2.293], [4.324, 8.647, 3.822], [0.0, 4.324, 3.822], [0.0, 8.647, 3.822], [0.0, 12.971, 3.822], [-4.324, 8.647, 3.822], [-4.324, 12.971, 3.822], [0.0, 2.162, 5.35], [0.0, 6.486, 5.35], [0.0, 10.809, 5.35], [-4.324, 6.486, 5.35], [-4.324, 10.809, 5.35], [-4.324, 15.133, 5.35], [-6.512, 6.412, 6.848], [-6.508, 10.91, 6.96], [2.154, 6.41, 7.016], [2.169, 10.631, 6.884], [-2.148, 6.577, 6.775], [-2.167, 10.841, 6.852], [-1.911, 4.434, 8.295], [-1.797, 8.656, 8.335], [2.329, 8.566, 8.482], [-2.471, 12.967, 8.413], [-6.606, 8.642, 8.408], [-6.592, 12.874, 8.727], [-0.034, 12.894, 8.799], [-4.178, 8.498, 9.109], [0.718, 8.172, 10.558], [-1.296, 5.854, 10.649], [-6.871, 9.008, 11.075], [-5.704, 11.946, 11.217], [-4.434, 14.912, 11.213], [-0.602, 1.637, 11.331], [0.46, 12.009, 11.339], [-2.726, 10.507, 11.356], [0.817, 4.701, 11.509], [-4.134, 7.196, 11.525], [-5.003, 9.821, 12.556], [-1.501, 3.891, 12.554], [-0.01, 6.882, 12.551], [-6.514, 6.924, 12.608], [1.451, 9.841, 12.586], [-3.559, 12.679, 12.622], [-7.534, 11.278, 13.09], [-4.721, 16.856, 13.092], [-2.53, 8.502, 13.109], [-6.035, 14.043, 13.139], [-4.054, 5.205, 13.241], [-1.074, 11.156, 13.274], [-1.802, 6.016, 13.933], [-6.819, 8.927, 14.008], [-5.307, 11.787, 14.071], [-0.271, 8.842, 14.035], [-3.84, 14.639, 14.173], [-3.126, 3.05, 14.234], [0.996, 6.314, 14.757], [-0.412, 3.452, 14.832], [2.447, 9.149, 14.819], [-4.043, 9.206, 14.856], [-5.487, 6.32, 14.878], [-2.601, 12.101, 14.901], [-3.223, 6.898, 15.711], [-8.299, 9.753, 15.745], [-6.828, 12.686, 15.757], [-1.794, 9.749, 15.776], [-5.414, 15.519, 15.789], [-0.362, 12.617, 15.842], [-2.866, 14.098, 16.448], [-5.756, 8.329, 16.386], [-2.133, 2.534, 16.421], [-4.325, 11.202, 16.394], [-0.7, 5.455, 16.369], [0.728, 8.303, 16.372], [-5.13, 13.524, 17.336], [-3.686, 16.423, 17.314], [-0.082, 10.611, 17.334], [-6.588, 10.659, 17.291], [-2.946, 4.904, 17.297], [-1.523, 7.755, 17.3], [-1.327, 13.16, 18.134], [-4.228, 7.424, 18.089], [-0.616, 1.629, 18.122], [-2.782, 10.301, 18.088], [0.812, 4.567, 18.089], [2.264, 7.412, 18.086], [-3.593, 12.646, 19.048], [-6.483, 6.861, 19.026], [1.436, 9.72, 19.038], [-5.045, 9.76, 19.016], [-1.448, 3.968, 19.006], [0.024, 6.921, 19.03], [-6.117, 14.088, 19.64], [-4.692, 16.929, 19.642], [-1.099, 11.166, 19.654], [-7.556, 11.222, 19.599], [-3.948, 5.441, 19.63], [-2.514, 8.329, 19.614], [-3.861, 14.631, 20.589], [-6.749, 8.855, 20.535], [-3.162, 3.088, 20.541], [-5.296, 11.726, 20.541], [-1.681, 5.974, 20.51], [-0.268, 8.868, 20.612], [-2.632, 12.086, 21.377], [-5.476, 6.308, 21.338], [2.439, 9.182, 21.367], [-4.036, 9.239, 21.336], [-0.462, 3.429, 21.317], [1.022, 6.366, 21.356], [-0.384, 12.582, 22.276], [-3.207, 6.939, 22.194], [-8.275, 9.798, 22.22], [-1.792, 9.768, 22.297], [-6.832, 12.61, 22.211], [-5.38, 15.514, 22.312]]}, "structure_relaxed_in_r2scan": {"lattice_angstrom": [[4.324, 8.647, 0.0], [-8.647, 8.647, 0.0], [4.371, -3.495, 40.295]], "species": ["Rh", "Rh", "Rh", "Rh", "Rh", "Rh", "Ge", "Ge", "Ge", "Ge", "Ge", "Ge", "Ge", "Ge", "Ge", "Ge", "Ge", "Ge", "Rh", "Rh", "Rh", "Rh", "Rh", "Rh", "Rh", "Rh", "Rh", "Rh", "Rh", "Rh", "Te", "Te", "Te", "Te", "Te", "Zn", "Te", "Zn", "Zn", "Zn", "Zn", "Zn", "Te", "Te", "Te", "Te", "Te", "Te", "Zn", "Zn", "Zn", "Zn", "Zn", "Zn", "Te", "Te", "Te", "Te", "Te", "Te", "Zn", "Zn", "Zn", "Zn", "Zn", "Zn", "Te", "Te", "Te", "Te", "Te", "Te", "Zn", "Zn", "Zn", "Zn", "Zn", "Zn", "Te", "Te", "Te", "Te", "Te", "Te", "Zn", "Zn", "Zn", "Zn", "Zn", "Zn", "Te", "Te", "Te", "Te", "Te", "Te", "Zn", "Zn", "Zn", "Zn", "Zn", "Zn", "Te", "Te", "Te", "Te", "Te", "Te", "Zn", "Zn", "Zn", "Zn", "Zn", "Zn", "Te", "Te", "Te", "Te", "Te", "Te", "Zn", "Zn", "Zn", "Zn", "Zn", "Zn", "Te", "Te", "Te", "Te", "Zn", "Te", "Rh", "Rh", "Rh", "Rh", "Rh", "Rh", "Rh", "Rh", "Rh", "Rh", "Rh", "Rh", "Ge", "Ge", "Ge", "Ge", "Ge", "Ge", "Ge", "Ge", "Ge", "Ge", "Ge", "Ge", "Rh", "Rh", "Rh", "Rh", "Rh", "Rh", "Rh", "Rh", "Rh", "Rh", "Rh", "Rh", "Ge", "Ge", "Ge", "Ge", "Ge", "Ge", "Ge", "Ge", "Ge", "Ge", "Ge", "Ge", "Rh", "Rh", "Rh", "Rh", "Rh", "Rh", "Rh", "Rh", "Rh", "Rh", "Rh", "Rh", "Ge", "Ge", "Ge", "Ge", "Ge", "Ge", "Ge", "Ge", "Ge", "Ge", "Ge", "Ge", "Rh", "Rh", "Rh", "Rh", "Rh", "Rh"], "cartesian_positions_angstrom": [[-5.103, 8.964, -17.507], [-1.491, 3.193, -17.455], [-2.252, 14.686, -17.451], [1.438, 8.969, -17.413], [-0.072, 5.999, -17.369], [-3.613, 11.82, -17.345], [-7.355, 8.396, -16.604], [-5.874, 11.238, -16.497], [-0.82, 8.349, -16.553], [0.626, 11.258, -16.505], [-2.295, 5.432, -16.482], [-4.485, 14.109, -16.438], [-3.56, 8.035, -15.913], [0.055, 2.245, -15.837], [-5.022, 5.276, -15.764], [2.985, 7.982, -15.736], [-2.073, 10.912, -15.548], [1.348, 5.268, -15.536], [-5.773, 7.531, -14.929], [-4.35, 10.224, -14.884], [0.773, 7.646, -14.8], [-2.901, 13.334, -14.703], [2.166, 10.344, -14.718], [-0.941, 4.331, -14.696], [-6.923, 11.884, -14.343], [-0.205, 12.063, -14.315], [-8.326, 8.975, -14.302], [-3.25, 6.154, -14.267], [-1.886, 8.618, -14.24], [-5.417, 14.636, -14.038], [-0.826, 6.419, -13.134], [-4.646, 12.162, -13.097], [-3.127, 15.444, -13.086], [0.074, 9.851, -13.039], [-4.196, 8.38, -12.957], [2.532, 8.308, -12.928], [-0.284, 2.443, -12.788], [-2.764, 4.031, -12.714], [-1.7, 12.652, -12.468], [2.383, 6.126, -11.587], [-1.949, 6.571, -10.634], [-2.29, 15.26, -10.511], [2.252, 8.524, -10.116], [-6.582, 12.759, -9.999], [-2.254, 4.147, -9.982], [-6.42, 9.004, -9.89], [-2.156, 8.937, -9.875], [-2.192, 12.826, -9.868], [0.074, 8.621, -8.507], [-8.618, 8.654, -8.47], [0.039, 4.323, -8.396], [-4.304, 8.676, -8.346], [-4.564, 12.988, -8.381], [-0.004, 12.955, -8.338], [-0.027, 2.15, -6.88], [-0.004, 6.496, -6.901], [0.026, 10.764, -6.88], [-4.324, 6.488, -6.867], [-4.323, 10.849, -6.835], [-4.324, 15.152, -6.894], [-6.486, 6.486, -5.35], [-6.486, 10.809, -5.35], [2.162, 6.486, -5.35], [-2.162, 2.162, -5.35], [-2.162, 6.486, -5.35], [-2.162, 10.809, -5.35], [-6.486, 8.647, -3.822], [-6.486, 12.971, -3.822], [2.162, 8.647, -3.822], [-2.162, 4.324, -3.822], [-2.162, 8.647, -3.822], [-2.162, 12.971, -3.822], [-4.324, 4.324, -2.293], [-4.324, 8.647, -2.293], [-4.324, 12.971, -2.293], [4.324, 8.647, -2.293], [0.0, 4.324, -2.293], [0.0, 8.647, -2.293], [-4.324, 6.486, -0.764], [-4.324, 10.809, -0.764], [-4.324, 15.133, -0.764], [0.0, 2.162, -0.764], [0.0, 6.486, -0.764], [0.0, 10.809, -0.764], [-2.162, 2.162, 0.764], [-2.162, 6.486, 0.764], [-2.162, 10.809, 0.764], [-6.486, 6.486, 0.764], [-6.486, 10.809, 0.764], [2.162, 6.486, 0.764], [-2.162, 4.324, 2.293], [-2.162, 8.647, 2.293], [-2.162, 12.971, 2.293], [-6.486, 8.647, 2.293], [-6.486, 12.971, 2.293], [2.162, 8.647, 2.293], [4.324, 8.647, 3.822], [0.0, 4.324, 3.822], [0.0, 8.647, 3.822], [0.0, 12.971, 3.822], [-4.324, 8.647, 3.822], [-4.324, 12.971, 3.822], [0.0, 2.162, 5.35], [0.0, 6.486, 5.35], [0.0, 10.809, 5.35], [-4.324, 6.486, 5.35], [-4.324, 10.809, 5.35], [-4.324, 15.133, 5.35], [-6.508, 6.386, 6.838], [-6.505, 10.913, 6.966], [2.156, 6.403, 7.017], [2.163, 10.632, 6.887], [-2.151, 6.589, 6.774], [-2.168, 10.85, 6.85], [-1.913, 4.453, 8.309], [-1.797, 8.67, 8.32], [2.334, 8.557, 8.484], [-2.464, 12.971, 8.419], [-6.604, 8.63, 8.383], [-6.578, 12.876, 8.738], [-0.028, 12.925, 8.842], [-4.177, 8.51, 9.096], [0.783, 8.132, 10.577], [-1.292, 5.868, 10.625], [-6.808, 9.004, 11.037], [-5.716, 11.908, 11.215], [-4.408, 14.916, 11.249], [-0.557, 1.621, 11.352], [0.45, 12.016, 11.368], [-2.713, 10.496, 11.366], [0.821, 4.722, 11.507], [-4.097, 7.179, 11.505], [-4.991, 9.817, 12.557], [-1.498, 3.854, 12.573], [-0.046, 6.868, 12.536], [-6.49, 6.984, 12.63], [1.487, 9.875, 12.583], [-3.606, 12.624, 12.639], [-7.528, 11.294, 13.128], [-4.717, 16.86, 13.098], [-2.519, 8.503, 13.111], [-6.019, 14.022, 13.158], [-4.036, 5.202, 13.261], [-1.068, 11.131, 13.288], [-1.778, 5.986, 13.967], [-6.801, 8.941, 14.028], [-5.314, 11.772, 14.107], [-0.242, 8.823, 14.02], [-3.815, 14.62, 14.159], [-3.13, 3.052, 14.259], [0.97, 6.326, 14.744], [-0.421, 3.456, 14.874], [2.437, 9.151, 14.845], [-4.034, 9.198, 14.874], [-5.5, 6.316, 14.901], [-2.611, 12.087, 14.915], [-3.243, 6.875, 15.725], [-8.309, 9.751, 15.756], [-6.835, 12.712, 15.783], [-1.781, 9.77, 15.791], [-5.421, 15.501, 15.788], [-0.372, 12.636, 15.86], [-2.878, 14.08, 16.446], [-5.773, 8.343, 16.378], [-2.147, 2.538, 16.432], [-4.349, 11.182, 16.397], [-0.719, 5.448, 16.369], [0.717, 8.295, 16.357], [-5.134, 13.53, 17.348], [-3.697, 16.416, 17.316], [-0.085, 10.623, 17.349], [-6.61, 10.68, 17.299], [-2.959, 4.909, 17.321], [-1.533, 7.767, 17.292], [-1.316, 13.168, 18.142], [-4.222, 7.432, 18.087], [-0.603, 1.625, 18.127], [-2.766, 10.287, 18.077], [0.818, 4.574, 18.097], [2.273, 7.415, 18.068], [-3.59, 12.624, 19.047], [-6.47, 6.866, 19.025], [1.448, 9.728, 19.04], [-5.028, 9.779, 19.006], [-1.443, 3.961, 19.007], [0.042, 6.928, 19.018], [-6.098, 14.093, 19.642], [-4.683, 16.925, 19.639], [-1.094, 11.166, 19.652], [-7.551, 11.228, 19.604], [-3.933, 5.448, 19.644], [-2.501, 8.317, 19.61], [-3.84, 14.624, 20.582], [-6.737, 8.863, 20.528], [-3.153, 3.081, 20.54], [-5.3, 11.732, 20.542], [-1.659, 5.982, 20.504], [-0.261, 8.87, 20.61], [-2.656, 12.085, 21.369], [-5.48, 6.326, 21.333], [2.432, 9.192, 21.358], [-4.046, 9.234, 21.296], [-0.48, 3.444, 21.3], [1.014, 6.37, 21.337], [-0.409, 12.551, 22.259], [-3.21, 6.958, 22.199], [-8.281, 9.795, 22.232], [-1.816, 9.75, 22.316], [-6.853, 12.601, 22.215], [-5.382, 15.512, 22.307]]}}], "notes_on_the_results": {"notes": ["in cell 1 the two interfaces together are rich in the semiconductor's anions, as the search could choose among a face's endings and add atoms; a real contact with fewer to draw on could have another barrier", "the search could add or remove atoms at the chemical potentials given, as if from a reservoir, and the interface energy includes what that gained; had the two crystals been their only source, with pure elements left over, the same cells would give 1.69 J/m², or less if those elements reacted in turn", "the learned potential has this contact's own cell up to 4% from r²SCAN's, so its choice of cells, and the strain energy that the interface energy rests on, are less sure", "the calculated gap is 0.2 to 0.4 eV narrower than the measured one"]}, "run_times": ["structure search with the learned potential PET-MAD, 7 runs (64 to 210 atoms): 588 to 1,411 s each on 16 vCPUs (AMD EPYC, Intel Xeon).", "r²SCAN relaxation in our DFT code, 2 runs (200 to 210 atoms): 236 to 776 s each on 60 vCPUs (AMD EPYC, Intel Xeon).", "r²SCAN single point in our DFT code (200 atoms): 631 s on 60 vCPUs (AMD EPYC).", "r²SCAN single point in our DFT code (210 atoms): 200 s on 60 vCPUs (AMD EPYC)."]}